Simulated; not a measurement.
{"formula": "Sr2MgRhZn6", "space_group": "R-3m", "property": "relaxed structure and formation energy", "method": {"name": "r²SCAN", "program": "dft", "known_error": "On alloys and other crystals with few anions or none in our tests, it missed measured formation enthalpies by 0.05 eV per atom and volumes by 1.5% on average. Its competing phases and elements may have used any of our builds. Put on one zero, their energies agreed within 0.13 meV per atom in nine of ten, but about one magnetic run in fifty ended in another state."}, "notes": ["A learned potential took the relaxation's first steps, and DFT finished it. No distortion of lower symmetry was looked for, except any that an order of spins or orbitals brings, so the crystal may be unstable against one.", "The hull is built from a list of measured and predicted phases of these elements, in the same method. Most of those were relaxed by a learned potential and then loosely by DFT, which in a few left the potential's cell as it was.", "In our tests the cohesive energies of 22 transition metals missed by 0.4 eV per atom on average, and a compound carries its elements' errors in proportion.", "The states at the Fermi level are averaged over about 0.1 eV.", "A label such as Sr1 counts that element's sites, in the structure's order.", "The formation energy is relative to fcc Sr (ferromagnetic in r²SCAN, unlike the real metal; the moments lower that metal by about 8 meV per Sr atom), hcp Mg, fcc Rh and hcp Zn.", "Our list of phases has no other structure of this formula, so none was compared."], "values": {"formation_energy_eV_per_atom": -0.254, "energy_above_hull_meV_per_atom": 70, "cohesive_energy_eV_per_atom": 2.21, "band_gap_eV": 0.0, "states_at_fermi_level_per_eV_per_atom": 0.51, "unenhanced_sommerfeld_coefficient_mJ_per_K2_per_mol_of_atoms": 1.19, "density_g_per_cm3": 5.33, "volume_Å3_per_atom": 21.63, "magnetic_order": "none", "dimensions_of_bonding": 3, "is_polar": false, "nearest_neighbours_Å": {"Rh–Zn": 2.44, "Mg–Rh": 2.58, "Sr–Zn": 3.3}, "neighbours": {"Sr1": "12 Zn (3 at 3.37, 3 at 3.51 and 6 at 3.56 Å), 1 Rh at 3.67 Å, 3 Mg at 3.78 Å and 3 Sr at 4.13 Å", "Sr2": "12 Zn (3 at 3.30, 3 at 3.40 and 6 at 3.43 Å), 3 Mg at 3.99 Å and 3 Sr at 4.13 Å", "Mg": "1 Rh at 2.58 Å, 6 Zn (3 at 2.78 and 3 at 2.90 Å) and 3 Sr at 3.78 Å", "Rh1": "6 Zn at 2.44 Å and 2 Sr at 3.67 Å", "Rh2": "6 Zn at 2.46 Å and 2 Mg at 2.58 Å", "Zn1 and Zn2": "1 Rh at 2.44 to 2.46 Å, 4 Zn (2 at 2.51 to 2.64 and 2 at 2.86 to 2.97 Å), 1 Mg at 2.78 to 2.90 Å and 4 Sr at 3.30 to 3.56 Å"}, "lowest_mixture_of_other_formulas": [{"formula": "SrZn2", "space_group": "Imma", "share_of_atoms": 0.45, "formation_energy_eV_per_atom": -0.246, "structure_is_from": "the Materials Project"}, {"formula": "Mg2RhZn3", "space_group": "R-3m", "share_of_atoms": 0.3, "formation_energy_eV_per_atom": -0.399, "structure_is_from": "Alexandria"}, {"formula": "SrRhZn3", "space_group": "P4/nmm", "share_of_atoms": 0.25, "formation_energy_eV_per_atom": -0.376, "structure_is_from": "OQMD"}], "energy_above_that_mixture_meV_per_atom": 70}, "structure": {"cell": {"a": 6.52, "c": 35.25}, "sites": [["Sr", "6c", 0, 0, 0.104], ["Sr", "6c", 0, 0, 0.2777], ["Mg", "6c", 0, 0, 0.4268], ["Rh", "3a", 0, 0, 0], ["Rh", "3b", 0, 0, 0.5], ["Zn", "18h", 0.1286, 0.8714, 0.1904], ["Zn", "18h", 0.1348, 0.8652, 0.6391]], "relaxed_in": "r²SCAN", "before_relaxation": {"source": "a calculated one from the Alexandria database", "space_group": "R-3m", "cell": {"a": 6.59, "c": 35.607}, "sites": [["Sr", "6c", 0, 0, 0.1048], ["Sr", "6c", 0, 0, 0.2783], ["Mg", "6c", 0, 0, 0.4269], ["Rh", "3a", 0, 0, 0], ["Rh", "3b", 0, 0, 0.5], ["Zn", "18h", 0.1294, 0.8706, 0.192], ["Zn", "18h", 0.136, 0.864, 0.638]]}}, "notes_on_the_results": {"notes": ["No lower state came from starting with parallel spins."]}, "run_times": {"relaxation_and_ground_state": ["The learned potential PET-MAD, first guess at the structure, which DFT may not use (20 atoms): 10 s on 4 vCPUs (Intel Xeon).", "r²SCAN single point, 2 runs (20 atoms): 21 s (100 k-points, light settings) and 23 s (25 k-points, spin-polarised) on 4 vCPUs (Intel Xeon).", "r²SCAN single point, 3 runs (20 atoms): from 8 s (100 k-points, spin-polarised, light settings) to 25 s (256 k-points) on 16 vCPUs (Intel Xeon), summing to 49 s.", "r²SCAN relaxation (20 atoms, 108 k-points, 5 steps): 27 s on 16 vCPUs (Intel Xeon).", "r²SCAN single point with band energies (20 atoms, 108 k-points, bands at 68 k-points): 28 s on 16 vCPUs (Intel Xeon).", "Together these used 31 vCPU-minutes."]}}